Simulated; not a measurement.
{"formula": "SrGaAl", "space_group": "P-6m2", "property": "surface energy and work function", "of": {"face": "(1 0 -1 1)", "terminations": ["Ga, with Sr at 0.50 Å beneath it as cut", "Al, with Sr at 0.50 Å beneath it as cut"]}, "method": {"name": "r²SCAN on a slab", "program": "dft", "known_error": "In our r²SCAN tests, work functions were 0.2 eV too low on average and up to 0.7 (37 faces of 16 crystals), and five elements' mean surface energies within 21% of measurement; compounds' are untested."}, "notes": ["The surface stress is rough: in our test on one face of a metal, it went from 0.8 to 1.9 N/m with the mesh and the thickness.", "The cut breaks 11.1 Sr–Al (3.50 Å), 11.1 Sr–Ga (3.50 Å) and 3.7 Ga–Al (2.53 Å) bonds per nm², for the two new faces together.", "The slab's two sides differ, so its energy and stress are their means, and any pair of numbers is in the order of the terminations.", "The slab is bare and stoichiometric. A learned potential (PET-OMat) chose its cut and starting positions, from which r²SCAN relaxed it, with its middle held. A reconstruction may have been missed, and no other thickness was tried."], "values": {"mean_surface_energy_J_per_m2": 0.84, "work_function_eV": [3.42, 3.37], "mean_tensile_surface_stress_averaged_over_directions_N_per_m": 0.1, "outer_atoms_move_out_from_slab_middle_A": [{"Ga": -0.25}, {"Al": -0.2}]}, "structure": {"cell": {"a": 4.379, "c": 4.838}, "sites": [["Sr", "1a", 0, 0, 0], ["Ga", "1d", "1/3", "2/3", 0.5], ["Al", "1f", "2/3", "1/3", 0.5]], "relaxed_in": "r²SCAN", "starting_structure": "a calculated one from the Materials Project", "slab": {"atoms": 15, "thickness_A": 14.9, "surface_cell": {"a": 4.38, "b": 6.53, "gamma": 70.4}}}, "ground_state": {"method": "r²SCAN", "program": "dft", "energy_above_hull_meV_per_atom": 0, "magnetic_order": "none"}, "run_times": {"this_property": ["The learned potential PET-OMat, first guess at the structure, which DFT may not use (3 atoms): 9 s on 4 vCPUs (AMD EPYC).", "The learned potential PET-OMat, screening and relaxations of candidate slabs, 3 runs (at most 112 atoms): from 31 s (1 face) to 2.2 min (12 faces) on 16 vCPUs (AMD EPYC), summing to 3.3 min.", "r²SCAN relaxation in a fixed cell, 5 runs (cell with vacuum): from 12 s (9 atoms, 81 k-points, 5 steps) to 1.8 min (24 atoms, 36 k-points, 8 steps) on 16 vCPUs (Intel Xeon), summing to 4.1 min.", "r²SCAN single point, 5 runs: from 9 s (3 atoms, 2,366 k-points) to 77 s (3 atoms, 3,718 k-points) on 4 vCPUs (AMD EPYC), summing to 3.5 min.", "r²SCAN single point, 5 runs: from 8 s (6 atoms, 1,456 k-points) to 74 s (24 atoms, 78 k-points, cell with vacuum) on 16 vCPUs, summing to 3.7 min.", "Together these used 3.2 vCPU-hours.", "These runs were for 5 cuts of its faces together."]}}